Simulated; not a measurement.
{"formula": "Ba5CaTe6", "space_group": "C2/m", "property": "effective masses", "method": {"name": "r²SCAN+rVV10 without spin–orbit coupling or phonons, as the bare bands' conductivity masses, averaged over each edge's carriers at 300 K", "program": "The DFT code and BoltzTraP2 26.3.1", "known_error": "In our tests against HSE06 with spin–orbit coupling, r²SCAN's mean masses were 8% off for the electrons of 12 semiconductors and 13% off for the holes of nine, which were mostly too light."}, "notes": ["A carrier's mass is the harmonic mean over directions.", "The distance to the next band is the least at one k-point, among the states within 0.1 eV of the edge.", "Spin–orbit coupling on its heavy atoms can change the masses markedly.", "Coordinates of k are in the reciprocal axes of the conventional cell.", "The remaining notes are on the crystal's structure and ground state.", "The gap in r²SCAN+rVV10 is typically 20 to 30% too narrow, by our tests.", "With spin–orbit coupling a gap in r²SCAN+rVV10 is usually too narrow, so it needn't be nearer the real one than the gap without."], "values": {"electron_mass_mₑ": 0.39, "electron_masses_by_direction_mₑ": {"at 9° from a": 0.38, "at 9° from the normal to the ab plane": 0.39, "along b": 0.4}, "electron_density_of_states_mass_mₑ": 0.97, "effective_density_of_conduction_states_at_300_K_per_cm3": 2.4e+19, "conduction_bottom_at": "zone-boundary point k = (0.5, 0.5, −0.5)", "distance_to_the_next_conduction_band_eV": 0.36, "hole_mass_mₑ": 0.67, "hole_masses_by_direction_mₑ": {"along b": 0.65, "at 13° from c": 0.67, "at 13° from the normal to the bc plane": 0.68}, "hole_density_of_states_mass_mₑ": 1.4, "effective_density_of_valence_states_at_300_K_per_cm3": 4e+19, "valence_top_at": "Γ", "distance_to_the_next_valence_band_eV": 0.0}, "structure": {"cell": {"a": 8.469, "b": 14.666, "c": 8.464, "beta": 109.54}, "sites": [["Ba", "2a", 0, 0, 0], ["Ba", "4g", 0, 0.3306, 0], ["Ba", "4h", 0, 0.1658, 0.5], ["Ca", "2d", 0, 0.5, 0.5], ["Te", "4i", 0.2625, 0, 0.7427], ["Te", "8j", 0.2396, 0.3404, 0.7407]], "relaxed_in": "r²SCAN+rVV10", "starting_structure": "a calculated one from the Alexandria database"}, "ground_state": {"method": "r²SCAN+rVV10", "program": "dft", "energy_above_hull_meV_per_atom": 24, "magnetic_order": "none"}, "notes_on_the_results": {"notes": ["Two bands meet at the valence top."]}, "run_times": {"this_property": ["r²SCAN+rVV10 single point with band energies, 6 runs (12 atoms, 3×3×3 k-mesh): from 17 s (bands at 39 k-points) to 42 s (bands at 320 k-points) on 16 vCPUs (AMD EPYC), summing to 3.0 min.", "BoltzTraP2, band interpolation and Boltzmann transport (12 atoms, 7 bands, 791 irreducible k-points): 40 s on 4 vCPUs (AMD EPYC).", "Together these used 50 vCPU-minutes."]}}